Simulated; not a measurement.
{"material": "amorphous SiO₂/largely crystalline HfO₂ with an oxide layer of 75% Mg and 25% B", "family": "dipole layers between amorphous silica and largely crystalline hafnia", "design": {"dopant": "Mg", "codopant": "B", "share": 25}, "added_cations_1e14_per_cm2": {"B": 1.81, "Mg": 5.44}, "method": "Learned potentials made this structure. NEP89 quenched the two films, and PET-MAD relaxed them, and then, with every mass set to 25 u, melted the middle of the stack at 5000 K, held it at 3200 K for 4.5 ps, cooled it to 1400 K in 9 ps and then to 100 K, and relaxed it. r²SCAN at 500 eV (PAW, Γ point, dipole correction) then relaxed it for up to 12 steps, towards 0.12 eV/Å. Atoms tagged 0 stayed where the potentials put them, and those tagged 2 moved as one body. The undoped stacks' and crystalline oxides' values were calculated beforehand in the DFT code, with the same PAW files. A threshold shift is the vacuum step of a blank, which is the same stack with a layer of HfO₂, less this stack's.", "check_against_measurements": "This method missed its check: for six elements, differences between mean shifts were 0.32 V off, where 0.25 was allowed and predicting no change gives 0.44. That supports a large change's direction, and not its size. The other quantities are unchecked.", "limits": "There is no silicon channel, gate metal or fixed charge, and the layer was put at the interface by hand. The potentials have no explicit long-range electrostatics. PET-MAD's energies favour large dipoles more than r²SCAN's do, so it probably exaggerates differences between layers. The slab's free faces can set its gap. The melt's height is fixed by an assumed volume for each oxide, which the added thickness mostly repeats.", "note": "This is one small glass. Its step scatters from glass to glass by 0.6 to 1.2 V, depending on the layer, so only the mean of many is a prediction. A state's shares are as the DFT code divides it among the atoms, and another division would give other shares.", "zero_of_the_shifts": "The blank only adds HfO₂ to HfO₂, which should shift nothing, yet its vacuum step lies 0.26 ± 0.05 V from that of the stack with no layer, for an unknown cause. So the zero of these shifts is unsure by about that much, and those from the blank were mostly more negative than the measured ones. This layer's mean shift is negative from the blank and positive from the stack with no layer, so the calculation doesn't show which way it moves a threshold.", "threshold_shift_of_all_cells_V": {"mean": -0.248, "standard_error": 0.075, "cells": 127, "mean_from_the_stack_with_no_layer": 0.017}, "r2SCAN": {"vacuum_step_hafnia_less_silica_eV": 0.054, "slab_gap_eV": 4.076, "highest_filled_state_shares": {"O": 0.94, "Si": 0.01, "Hf": 0.01, "Mg": 0.02, "B": 0.03}, "lowest_empty_state_shares": {"O": 0.69, "Si": 0.24, "Hf": 0.01, "Mg": 0.05, "B": 0.0}, "threshold_shift_V": -0.601, "largest_force_left_eV_per_angstrom": 0.107, "dopants": {"B": {"effective_coordination_number": 2.93, "oxygen_bond_angstrom": 1.374, "share_of_its_oxygens_on_Si": 0.33, "share_of_its_oxygens_on_Hf": 0.33}, "Mg": {"effective_coordination_number": 4.01, "oxygen_bond_angstrom": 1.991, "share_of_its_oxygens_on_Si": 0.4, "share_of_its_oxygens_on_Hf": 0.6}}, "Si_O_Si_bridges": 43, "oxygens_on_one_Si": 10, "O_O_bonds": 0}, "structure_from_the_learned_potentials": {"cell_angstrom": [10.5, 10.5, 28.0], "elements": "O O Si Si O O O O O Si O O O Si Si Si O O Si O Si O O Si O Si O Si O O O O O O O Si Si O Si O Si Si Si O O O Si Si O Si O O O O Si O O Si O O O O O O Si O O O O O Si O Hf O O O O Hf Hf Hf O O O O O Hf O Hf O Hf O O O O Hf Hf O O Hf O O O Hf Hf Hf O O O O Hf O O Hf O O Hf Hf O O O O O O O O Hf O Hf O O O O Hf O O O Hf Hf O Hf O O Hf O Mg Mg O O Mg B O O O O B O O Mg Mg O Mg", "tags": "01011100010100111110101100111011011000000010000101000001101110110101001122121222111121212111222212121112122211222112112212211112111212212221121211111111111111111", "positions_angstrom": [[4.548, 9.423, 6.151], [9.78, 3.396, 9.284], [1.286, 8.733, 8.76], [0.69, 2.624, 9.56], [5.04, 0.326, 12.326], [3.39, 0.597, 10.164], [8.358, 1.677, 8.321], [8.595, 7.397, 7.614], [8.01, 4.345, 7.426], [4.044, 6.64, 10.095], [7.079, 8.586, 5.661], [0.961, 1.621, 10.817], [4.397, 6.359, 8.538], [4.321, 5.8, 7.041], [1.172, 3.031, 16.084], [3.809, 0.174, 13.273], [8.943, 9.734, 12.572], [8.235, 4.601, 12.103], [9.195, 5.67, 11.405], [0.946, 1.65, 8.303], [9.339, 7.352, 9.066], [2.76, 8.645, 8.072], [5.878, 1.108, 9.558], [4.148, 4.124, 11.7], [8.089, 6.135, 5.435], [7.242, 4.876, 6.082], [6.855, 8.36, 11.76], [4.346, 1.759, 9.614], [3.931, 9.577, 14.443], [6.336, 0.711, 5.179], [4.817, 5.53, 11.154], [4.494, 8.016, 10.711], [6.229, 2.314, 7.218], [6.495, 5.017, 17.118], [2.583, 4.37, 11.965], [0.662, 1.818, 6.692], [0.393, 9.435, 6.085], [3.767, 2.085, 8.153], [6.037, 2.273, 5.621], [2.039, 2.406, 6.116], [8.977, 3.139, 7.89], [6.831, 1.205, 8.219], [1.966, 0.329, 10.927], [0.237, 0.528, 5.786], [6.647, 10.227, 7.598], [4.456, 2.57, 5.48], [3.451, 2.866, 6.735], [8.462, 8.467, 11.657], [1.895, 8.942, 5.643], [1.669, 5.01, 10.792], [9.952, 2.892, 6.607], [6.951, 3.549, 5.109], [3.434, 4.455, 7.018], [9.718, 8.455, 5.492], [8.378, 7.651, 6.027], [4.449, 3.046, 10.552], [1.709, 3.881, 9.619], [3.227, 8.516, 6.498], [8.899, 8.6, 10.054], [0.238, 5.187, 11.448], [2.366, 0.123, 12.486], [3.613, 6.975, 6.171], [4.592, 3.602, 13.151], [2.466, 6.322, 10.296], [6.135, 9.835, 6.1], [8.848, 6.005, 9.836], [0.512, 7.299, 8.936], [7.973, 0.184, 14.623], [0.296, 9.447, 7.698], [5.799, 5.492, 6.475], [3.861, 3.099, 14.505], [1.36, 9.53, 10.171], [1.548, 0.142, 21.361], [5.382, 8.896, 20.882], [2.308, 3.573, 14.846], [0.179, 0.146, 22.834], [4.839, 3.632, 15.655], [9.385, 1.891, 22.461], [1.547, 7.142, 21.36], [9.385, 8.89, 22.464], [6.727, 7.216, 19.244], [2.06, 1.901, 16.936], [4.52, 1.522, 17.764], [5.567, 9.661, 16.794], [5.428, 7.145, 22.84], [5.535, 5.754, 15.322], [8.239, 0.141, 22.89], [8.405, 2.002, 18.82], [2.659, 1.892, 21.078], [0.876, 0.041, 17.347], [9.674, 0.386, 18.501], [3.779, 1.465, 14.444], [0.18, 7.145, 22.835], [8.239, 3.642, 22.888], [4.132, 8.89, 22.465], [6.796, 7.142, 21.366], [7.016, 0.047, 19.314], [0.132, 5.398, 20.877], [2.904, 2.219, 18.905], [7.907, 1.892, 21.078], [4.37, 6.779, 14.082], [0.27, 9.938, 15.594], [3.555, 6.006, 18.582], [1.547, 3.642, 21.361], [5.86, 8.925, 18.7], [8.239, 7.141, 22.891], [5.428, 0.144, 22.839], [7.908, 5.393, 21.077], [1.425, 7.219, 15.067], [7.764, 6.522, 17.587], [7.91, 8.891, 21.078], [5.428, 3.644, 22.84], [4.131, 5.391, 22.466], [9.275, 6.849, 19.142], [6.829, 3.288, 19.289], [4.132, 1.891, 22.467], [4.042, 0.238, 16.267], [0.258, 8.63, 17.808], [0.133, 8.896, 20.878], [5.381, 5.397, 20.883], [1.704, 6.5, 18.998], [0.179, 3.643, 22.833], [2.987, 3.643, 22.888], [7.97, 8.665, 17.569], [3.683, 6.128, 16.547], [5.8, 3.2, 17.624], [1.095, 4.47, 16.826], [6.797, 0.141, 21.367], [1.565, 3.642, 19.288], [4.233, 7.806, 18.7], [4.117, 3.973, 18.577], [2.987, 0.142, 22.889], [10.324, 8.015, 15.82], [0.132, 1.897, 20.876], [2.661, 8.892, 21.074], [9.398, 3.674, 18.633], [9.384, 5.392, 22.463], [6.796, 3.642, 21.366], [5.381, 1.897, 20.882], [0.086, 5.255, 18.604], [9.155, 7.092, 12.184], [2.986, 7.142, 22.888], [9.263, 8.884, 19.1], [2.66, 5.392, 21.076], [3.23, 7.955, 15.279], [7.202, 9.168, 15.802], [10.339, 2.314, 15.694], [9.579, 6.249, 16.753], [2.104, 5.507, 15.516], [8.612, 9.709, 13.929], [1.915, 0.455, 19.184], [7.459, 2.07, 17.05], [6.63, 7.244, 16.002], [8.735, 8.485, 14.609], [7.578, 4.526, 13.367], [7.779, 3.565, 14.24], [2.673, 9.567, 16.812], [5.618, 6.948, 12.501], [8.442, 2.059, 15.226], [6.65, 5.56, 13.592], [5.538, 9.61, 10.978]]}, "structure_after_r2SCAN": {"cell_angstrom": [10.5, 10.5, 28.0], "elements": "O O Si Si O O O O O Si O O O Si Si Si O O Si O Si O O Si O Si O Si O O O O O O O Si Si O Si O Si Si Si O O O Si Si O Si O O O O Si O O Si O O O O O O Si O O O O O Si O Hf O O O O Hf Hf Hf O O O O O Hf O Hf O Hf O O O O Hf Hf O O Hf O O O Hf Hf Hf O O O O Hf O O Hf O O Hf Hf O O O O O O O O Hf O Hf O O O O Hf O O O Hf Hf O Hf O O Hf O Mg Mg O O Mg B O O O O B O O Mg Mg O Mg", "tags": "01011100010100111110101100111011011000000010000101000001101110110101001122121222111121212111222212121112122211222112112212211112111212212221121211111111111111111", "positions_angstrom": [[4.548, 9.423, 6.151], [9.801, 3.402, 9.27], [1.286, 8.733, 8.76], [0.704, 2.622, 9.57], [5.106, 0.48, 12.12], [3.336, 0.677, 10.13], [8.358, 1.677, 8.321], [8.595, 7.397, 7.614], [8.01, 4.345, 7.426], [4.115, 6.688, 10.095], [7.079, 8.586, 5.661], [0.936, 1.619, 10.832], [4.397, 6.359, 8.538], [4.321, 5.8, 7.041], [1.581, 3.202, 15.977], [3.971, 0.283, 13.175], [9.19, 9.835, 12.345], [8.376, 4.592, 12.048], [9.305, 5.687, 11.366], [0.946, 1.65, 8.303], [9.351, 7.342, 9.048], [2.76, 8.645, 8.072], [5.875, 1.088, 9.539], [4.308, 4.167, 11.631], [8.089, 6.135, 5.435], [7.242, 4.876, 6.082], [6.985, 8.455, 11.822], [4.361, 1.778, 9.611], [4.271, 9.668, 14.295], [6.336, 0.711, 5.179], [4.932, 5.6, 11.115], [4.61, 8.071, 10.661], [6.229, 2.314, 7.218], [6.971, 5.145, 17.03], [2.739, 4.366, 11.931], [0.662, 1.818, 6.692], [0.393, 9.435, 6.085], [3.767, 2.085, 8.153], [6.037, 2.273, 5.621], [2.039, 2.406, 6.116], [8.977, 3.139, 7.89], [6.831, 1.205, 8.219], [1.971, 0.347, 10.945], [0.237, 0.528, 5.786], [6.647, 10.227, 7.598], [4.456, 2.57, 5.48], [3.451, 2.866, 6.735], [8.587, 8.519, 11.602], [1.895, 8.942, 5.643], [1.78, 5.004, 10.792], [9.952, 2.892, 6.607], [6.951, 3.549, 5.109], [3.434, 4.455, 7.018], [9.718, 8.455, 5.492], [8.378, 7.651, 6.027], [4.562, 3.126, 10.441], [1.75, 3.864, 9.625], [3.227, 8.516, 6.498], [8.892, 8.611, 9.973], [0.348, 5.211, 11.424], [2.47, 0.176, 12.489], [3.613, 6.975, 6.171], [4.889, 3.662, 13.024], [2.542, 6.348, 10.314], [6.135, 9.835, 6.1], [8.896, 5.985, 9.806], [0.512, 7.299, 8.936], [8.404, 0.344, 14.44], [0.296, 9.447, 7.698], [5.799, 5.492, 6.475], [4.252, 3.19, 14.43], [1.384, 9.53, 10.179], [2.105, 0.32, 21.226], [5.94, 9.075, 20.746], [2.74, 3.719, 14.762], [0.736, 0.324, 22.698], [5.281, 3.683, 15.552], [9.942, 2.07, 22.326], [2.104, 7.321, 21.224], [9.942, 9.069, 22.328], [7.424, 7.71, 19.026], [2.408, 2.067, 16.882], [5.009, 1.626, 17.584], [6.111, 9.781, 16.663], [5.985, 7.324, 22.704], [5.88, 5.867, 15.344], [8.797, 0.32, 22.754], [9.0, 2.156, 18.709], [3.217, 2.07, 20.942], [1.448, 0.038, 17.41], [10.216, 0.494, 18.469], [4.085, 1.56, 14.342], [0.737, 7.323, 22.699], [8.796, 3.821, 22.753], [4.689, 9.069, 22.33], [7.353, 7.321, 21.231], [7.601, 0.068, 19.148], [0.69, 5.576, 20.741], [3.413, 2.384, 18.739], [8.465, 2.071, 20.942], [4.582, 6.81, 14.113], [0.826, 10.112, 15.604], [3.983, 5.955, 18.611], [2.104, 3.821, 21.225], [6.128, 9.123, 18.634], [8.796, 7.32, 22.755], [5.985, 0.322, 22.703], [8.466, 5.572, 20.941], [1.812, 7.372, 15.096], [8.278, 6.67, 17.395], [8.467, 9.07, 20.942], [5.985, 3.822, 22.705], [4.689, 5.57, 22.331], [9.738, 6.961, 18.987], [7.409, 3.43, 19.151], [4.69, 2.069, 22.331], [4.585, 0.333, 16.107], [0.796, 8.719, 17.809], [0.69, 9.075, 20.742], [5.939, 5.575, 20.747], [2.189, 6.685, 18.92], [0.736, 3.822, 22.697], [3.544, 3.821, 22.753], [8.843, 8.726, 17.101], [4.14, 6.146, 16.577], [6.37, 3.283, 17.497], [1.584, 4.64, 16.728], [7.354, 0.32, 21.231], [2.203, 3.903, 19.153], [4.807, 7.694, 18.749], [4.726, 4.008, 18.534], [3.545, 0.32, 22.753], [10.706, 8.235, 15.811], [0.69, 2.075, 20.74], [3.218, 9.071, 20.938], [10.023, 3.776, 18.528], [9.941, 5.57, 22.327], [7.353, 3.821, 21.231], [5.938, 2.076, 20.747], [0.59, 5.458, 18.453], [9.266, 7.129, 12.098], [3.544, 7.32, 22.752], [9.578, 9.019, 18.953], [3.217, 5.571, 20.94], [3.569, 8.129, 15.272], [7.705, 9.278, 15.628], [10.753, 2.616, 15.426], [10.049, 6.303, 16.614], [2.594, 5.675, 15.4], [9.016, 9.86, 13.736], [2.554, 0.568, 19.107], [8.014, 2.166, 16.95], [7.043, 7.377, 15.87], [9.251, 8.668, 14.408], [7.752, 4.585, 13.326], [7.976, 3.668, 14.237], [3.309, 9.648, 16.806], [5.757, 6.998, 12.499], [8.893, 2.203, 15.086], [6.849, 5.64, 13.513], [5.695, 9.646, 10.933]]}, "run_times": ["melt and quench of 2 cells with the learned potential PET-MAD, 64 runs (161 atoms): 2,740 to 5,607 s each on 4 vCPUs (AMD EPYC, Intel Xeon).", "r²SCAN relaxation, 128 runs (161 atoms): 110 to 922 s each on 16 vCPUs (AMD EPYC, Intel Xeon).", "HSE06 single point, 4 runs (161 atoms): 529 to 701 s each on 16 vCPUs (AMD EPYC, Intel Xeon)."]}